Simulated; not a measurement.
{"formula": "ErCo3Ga2", "space_group": "P6/mmm", "property": "Bader charges", "method": {"name": "r²SCAN, with Bader's analysis of the density", "program": "our DFT code", "known_error": "In our tests on ten compounds of lanthanides with 4f in the core, our DFT code's charge on the lanthanide was 0.03 to 0.08 e higher than VASP's, and no other element's differed by more."}, "notes": ["Sites are numbered by element in the order of the structure's list, and are given only where an element's atoms differ by 0.05 e or more.", "A Bader charge is not an oxidation state: in a salt it's usually smaller, and in an alloy it also counts how the atoms share the space.", "Our own script averages the atoms' charges, and gives any maximum of the density on a bond between two like atoms of a non-metal or metalloid to those atoms.", "Electrons between the atoms, as in an electride, count as an atom's unless the density has a maximum there.", "The remaining notes are on the crystal's structure and ground state.", "Er is calculated as trivalent, with its 4f electrons held in the core, so their moment and levels are left out. Its PAW file is pslibrary's, regenerated with an added f projector that was set by agreement with VASP.", "r²SCAN puts the magnetic metals Cr, Fe and Co too low in energy beside many of their compounds, so one that has been made can seem unstable, most of all where that element is among its competing phases.", "r²SCAN can give a metal moments that are too large, or that the real one lacks, and can choose the wrong order."], "structure": {"cell": {"a": 8.722, "c": 3.975}, "sites": [["Er", "1a", 0, 0, 0], ["Er", "2d", "1/3", "2/3", 0.5], ["Co", "3f", 0.5, 0, 0], ["Co", "6l", 0.1852, 0.3704, 0], ["Ga", "6k", 0.3078, 0, 0.5]], "relaxed_in": "r²SCAN", "starting_structure": "a calculated one from the Materials Project"}, "values": {"mean_charges_e": {"Er": 1.58, "Co": -0.44, "Ga": -0.14}, "charges_of_unlike_sites_e": {"Er1": 1.51, "Er2": 1.62, "Co1": -0.25, "Co2": -0.53}, "mean_basin_volumes_Å3": {"Er": 15.4, "Co": 14.0, "Ga": 15.0}}, "ground_state": {"method": "r²SCAN", "program": "our DFT code", "energy_above_hull_meV_per_atom": 34, "magnetic_order_without_4f_moments": "antiferromagnetic"}, "notes_on_the_results": {"notes": ["The remaining notes are on the crystal's structure and ground state.", "Another structure of this formula, one built by analogy with a form of TbCo₃Ga₂, in space group P-62m, lies 16 meV per atom below the crystal."]}, "run_times": {"this_property": ["Our DFT code, r²SCAN single point with Bader charges (36 atoms, 324 k-points, spin-polarised): 2.8 min on 16 vCPUs (AMD EPYC)."]}}